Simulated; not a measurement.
{"formula": "DyPS4", "space_group": "I4_1/acd", "property": "point defect", "of": {"defect": "S vacancy", "site": ["S", "32g", 0.0878, 0.1134, 0.0033]}, "method": {"name": "r²SCAN supercell at one k-point, searched from several starting structures in PBEsol, corrected for its size, and set against HSE06's band edges", "program": "VASP 6.6.1, with our DFT code for the band edges and the permittivity, and pydefect 0.10.1 for the correction", "known_error": "Seven anion vacancies' levels were 0.6 eV from measured ones on average; formation energies were 0.5 eV off for Schottky and Frenkel pairs, nearly all in halides, and a like calculation of neutral oxygen vacancies was 0.8 eV off."}, "notes": ["Aligned by the mean electrostatic potential, HSE06's valence-band top lies 0.41 eV below r²SCAN's, and its conduction-band bottom 0.22 eV above r²SCAN's, whose gap is 2.58 eV with the supercell's settings. The 4f electrons of Dy are held in the core, so any band edge, level or trapping that they would bring is left out. Unless it is said below, a deep level stays put while those edges move, so its depth changes by that edge's shift.", "The remaining notes are on the crystal's structure and ground state.", "Dy is calculated as trivalent, with its 4f electrons held in the core, so their moment and levels are left out. Its PAW file is pslibrary's, regenerated with an added f projector that was set by agreement with VASP.", "The gap in r²SCAN is usually too narrow, but the 4f levels that are left out, above all Pr's and Tb's, can really lie inside a wide gap, and make the real one narrower still."], "caution": "Some of these results are doubtful; see the notes after them.", "structure": {"origin_choice": 2, "cell": {"a": 10.723, "c": 19.05}, "sites": [["Dy", "8a", 0, 0.25, 0.375], ["Dy", "8b", 0, 0.25, 0.125], ["P", "16e", 0.0376, 0, 0.25], ["S", "32g", 0.0661, 0.0042, 0.8394], ["S", "32g", 0.0878, 0.1134, 0.0033]], "relaxed_in": "r²SCAN", "starting_structure": "a measured one from the Crystallography Open Database"}, "values": {"host_band_gap_eV": 3.21, "stable_charges": [2, 1, 0], "further_charges_may_be_stable": true, "transition_levels": [{"charges": "+2/+1", "above_valence_band_eV": 0.73, "below_conduction_band_eV": 2.48}, {"charges": "+1/0", "above_valence_band_eV": 1.06, "below_conduction_band_eV": 2.15}], "formation_energy_with_fermi_level_at_valence_band_top_eV": {"+2": -0.89, "+1": -0.16, "0": 0.9}, "formation_energy_with_fermi_level_in_mid_gap_eV": 0.9, "growth_for_these_energies": {"favours_the_defect": "most", "chemical_potentials_from_elements_at_0_K_eV": {"S": -0.53}, "in_equilibrium_with": ["elemental P", "solid Dy₂S₃ (structure by analogy)"]}, "opposite_growth": {"chemical_potentials_from_elements_at_0_K_eV": {"S": 0.0}, "in_equilibrium_with": ["elemental S"], "adds_to_formation_energy_eV": 0.53}, "unpaired_electrons": {"+2": 0, "+1": 1, "0": 0}, "capture_of_a_carrier": {"charge_before": 1, "captures": "electron", "zero_phonon_line_eV": 2.15, "relaxation_energy_eV": 0.97, "mean_phonon_energy_meV": 39, "huang_rhys_factor": 25.0, "classical_barrier_to_nonradiative_capture_eV": 0.35, "emission_peak_if_radiative_eV": 1.18, "emission_width_at_300_K_eV": 0.57}}, "ground_state": {"method": "r²SCAN", "program": "our DFT code", "energy_above_hull_meV_per_atom": 0, "magnetic_order_without_4f_moments": "none"}, "notes_on_the_results": {"notes": ["Charges from +2 to 0 were calculated, in a supercell of 48 atoms whose images lie 10.7 Å apart. There, at one mean-value k-point, away from Γ, VASP relaxed six defect structures with PBEsol, and then, with r²SCAN, the best at each charge that the defect held. A relaxation stops, often at its first step in the second functional, once it is predicted to gain under 4 meV more in the first or 8 meV in the second, and that gain is counted. One that runs out of steps may have up to 50 meV left. The size correction (after Kumagai and Oba) uses a static permittivity of 10.3 to 11.7 by axis. Of two sites it is on the one that is lowest at a charge of +2, by 0.45 eV in PBEsol. Its other charges were started only there, and on another site its levels may differ.", "At a charge of +2, its nearest P (at first 2.04 Å away) moves about 0.4 Å outwards. At a charge of +1, with one unpaired electron and 90% of the atoms' spin on one P and three S, its nearest P (at first 2.04 Å away) moves by under 0.05 Å on average. At a charge of 0, its nearest P (at first 2.04 Å away) moves about 0.35 Å inwards.", "At a charge of +1 the defect can capture an electron from the conduction-band bottom, which frees 2.15 eV. The atoms then move, by 4.5 amu^½ Å in mass-weighted distance, and give 0.97 eV to phonons, so the emission peaks at 1.18 eV. Of that relaxation, 0.17 eV is the correction for the cell's size, mostly for the ions' polarisation beyond it. The motion and its forces are only those within the cell. By the forces that set off that motion, the phonons' mean energy is 39 meV, and so the Huang–Rhys factor is 25. That makes the band 0.46 eV wide at half its height in the cold, and 0.57 eV at 300 K. The two states' parabolas cross 0.35 eV up, which is the classical barrier to capture without light. Any error in HSE06's gap passes into these energies. Stiff modes rule the phonons' mean energy, so the Huang–Rhys factor is a lower bound. The electron is taken from its band's edge, though by this method it first traps itself in this crystal, by perhaps 0.24 eV, which would lower the zero-phonon line by as much. In our tests in GaN, this method's emission peaks were 0.15 to 0.9 eV too low.", "No run was made at a negative charge, since the search stops where PBEsol shows no level of the defect's own for more electrons, so such a state isn't ruled out.", "With the Fermi level less than 0.45 eV above the valence-band top its energy is below zero, so it would form until it had pushed the Fermi level back.", "HSE06 often makes so wide a gap too narrow, by a few tenths of an eV or, in the widest, by over 2 eV, so levels may lie further from one edge or both than is given, and one just inside the true gap may be missed. The edges' error also passes into the formation energies of charged states, and of those with a shallow or localised carrier."]}, "run_times": {"this_property": ["Our DFT code, r²SCAN single point (48 atoms, 16 k-points): 21 s on 4 vCPUs (Intel Xeon).", "Our DFT code, HSE06 single point with band energies (48 atoms, 2×2×2 k-mesh, bands at 2 k-points): 3.8 min on 32 vCPUs (AMD EPYC).", "Our DFT code, r²SCAN single point with band energies (48 atoms, 16 k-points, bands at 4 k-points): 16 s on 16 vCPUs (AMD EPYC).", "Our DFT code, r²SCAN DFPT Γ-point phonons, permittivity and Born charges with their ground state (48 atoms, 16 k-points, 16-point k-mesh for the field's response in a reduced basis): 17 min on 32 vCPUs (AMD EPYC).", "pydefect, finite-size charge corrections, 8 runs: 2 to 4 s each on 4 vCPUs (AMD EPYC), summing to 21 s.", "Its runs, timed or not, include those on the perfect crystal, and any on an element, but not those behind its hull of competing phases."]}}